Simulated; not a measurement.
{"defect": "interstitial O", "place": "7.8 Å into the amorphous SiO₂ from interface 2, monolayer MoS₂ over amorphous SiO₂", "stack": "amorphous SiO₂ on monolayer MoS₂", "series": ["interstitial O in a stack of amorphous SiO₂ on monolayer MoS₂, by its depth at interface 1, monolayer MoS₂ under amorphous SiO₂"], "model": "The clean cell has 183 atoms and is 12.7 × 11.0 Å in the plane. It repeats 6 Å of monolayer MoS₂ and 16 Å of amorphous SiO₂, with no vacuum. The periodic stack alternates unstrained monolayer MoS₂ with amorphous SiO₂, whose outermost O atoms are 14 Å apart, across van der Waals gaps. The oxide's faces have 2.9 hydroxyl groups per nm². The oxide was melted and quenched alone, between flat walls, on the learned potential NEP89, and then annealed on the learned potential PET-MAD, while a restraint kept the film from polarising along the normal. This one was chosen from 8 that r²SCAN+rVV10 relaxed, by their energies, gaps, built-in fields and odd coordinations. r²SCAN+rVV10 aged it by keeping whichever of 84 local disturbances lowered it, and relaxed its atoms and its period. It is one model of many possible local structures.", "method": "Plane-wave PAW DFT in our DFT code, with waves that fade out about a cutoff of 510 eV and end at 561, the one k-point (¼, ¼, ¼) and 0.01 eV of Gaussian smearing. The meta-GGA r²SCAN and the screened hybrid HSE06 each relaxed all the atoms, at a fixed lattice. In this stack r²SCAN has rVV10 and HSE06 has D3(BJ), and the others have no dispersion. In the model that corrects for periodic images, the sheet has its bulk crystal's permittivities over one layer's spacing, and a further 0.6 Å of vacuum, with smoothed edges, parts it from the insulator on each side. That width was fitted to the far atoms' potentials in 58 charged states of such stacks with glasses, and in five with h-BN. The learned potential PET-MAD, which knows no charge, relaxed 76 starts near this site and proposed 30 forms. Rough neutral single points, and then the relaxed states' orbitals, suggested which charges could be stable with the Fermi level between about -1.6 and 3.7 eV on HSE06's scale below. No charge past ±4 was tried, nor past ±2 in a cell that differs from the clean one only by an O atom or an added H. r²SCAN relaxed the likeliest forms, and some that were built by rule, with the charge 0, −1 or −2. In each charge that it held, it also relaxed any new form among the lowest two that another learned potential found from those forms and 32 or more distortions. That search had two rounds, whose starts and forms are counted together, repeats included. The second had more and other distortions, and handed up to twice as many forms to r²SCAN. HSE06 relaxed the lowest of them and further starts, with the charge 0, −1 or −2. Each charge's lowest state was then solved again, in every functional, with a free spin and a search for lower electronic states. A charge counts only if it stays at the defect. Its periodic images are removed by this study's own solution of Komsa and Pasquarello's model, with a Gaussian charge and a fitted dipole between layers of calculated permittivity, lined up at the far atoms. As a check, HSE06 relaxed each state again in a cell of twice the area, without that search. A layer's band edges are calculated apart, in the same functional on a k-mesh, and lined up by the potential at its inner atoms. They are the bulk material's, and lack a thin layer's confinement, though a monolayer's are those of the lone sheet. A crystal's have r²SCAN's shift from spin–orbit coupling, which nothing else has, and a glass's lie in the tails of its bands. No energy has vibrations or temperature.", "known_errors": "Against 10 measured levels of dangling bonds at Si and SiC under SiO₂, HSE06 was 0.58 eV off on average (28% of the gap). That failed our check, as it did no better between like cases than predicting no change. On Si its +1/0 levels were on average 0.31 eV too low (28%), and its 0/−1 levels 0.13 eV too high (12%). On SiC those of a C adatom over a second-layer C, which may not be the measured centre, were 2.01 eV too high (62%). Against 46 measured levels of main-group defects in bulk crystals, placed in the middle of such stacks' channels, HSE06 gave a value for 43, and was 0.13 eV off on average (7% of the gap). That missed our marks, but beat predicting no change between like cases. Against 24 measured levels of transition metals placed likewise, HSE06 was 0.18 eV off on average (13% of the gap). That passed our check. Against 9 measured levels in insulators, which are less surely assigned, HSE06 gave a value for 7, and was 0.54 eV off on average (8% of the insulator's calculated gap), mostly too low. That missed our marks, but beat predicting no change between like cases. Against 36 measured valence offsets at insulators, HSE06 was 0.73 eV off on average (36% of their size), mostly too low. That missed our marks, but beat predicting no change between like cases. HSE06's isotropic hyperfine couplings were a median of 22% from 9 measured ones. That missed our marks, but beat predicting no change between like cases. This stack's HSE06 barrier for holes from MoS₂ into amorphous SiO₂, as a mean over its interfaces, is 1.17 eV (30%) under one laboratory's measurement. A 4×4 k-mesh moved r²SCAN's formation energies of seven defects by up to 0.03 eV (about 1%) in a stack on Si that is 12 Å wide, and a Si vacancy's by 0.18 eV (about 5%) in one of 11 Å. The search for forms had one round unless the method says two, and it can miss a lower one, above all in a glass. After one round, a harder search put some charge over 0.1 eV lower in r²SCAN in 18 of 70 random defects, by 0.55 eV on average (19% of those formation energies) and up to 1.3. After two, a third round did so in 8 of 50 others, by 0.47 eV on average (23% of those formation energies) and up to 1.0. A state with fewer than two unpaired electrons had our DFT code's light search for lower electronic states, and its standard one lowered none of 180 such states. In 139 defects, VASP's r²SCAN levels on the same structures differed by 0.02 eV on average (0.8% of the first layer's HSE06 gap).", "notes": ["The defect may have further levels in its own layer's wider gap, since a charge whose orbital lies in the bands of monolayer MoS₂ can't be kept on it here."], "conventions": "Edges, levels and orbitals count from each functional's own valence edge of monolayer MoS₂, where that layer comes nearest to the defect. A formation energy has the Fermi level there, and exchanges atoms with O₂ molecules. Atoms keep their numbers in the clean stack. The near atoms' places count from the defect's centre, with z across the layers. Each is at its periodic image nearest that, so a bond may cross the cell's edge. An IAO charge is an atom's charge in our DFT code's intrinsic atomic orbitals. A distortion leaves out any shift of the whole sheet against the film.", "band_edges_eV": {"HSE06": {"monolayer MoS₂": {"valence": 0.0, "conduction": 2.12}, "amorphous SiO₂": {"valence": -2.73, "conduction": 4.74}}, "HISS": {"monolayer MoS₂": {"valence": 0.0, "conduction": 2.14}, "amorphous SiO₂": {"valence": -3.36, "conduction": 5.18}}, "TASK": {"monolayer MoS₂": {"valence": 0.0, "conduction": 1.76}, "amorphous SiO₂": {"valence": -2.35, "conduction": 6.15}}, "r²SCAN": {"monolayer MoS₂": {"valence": 0.0, "conduction": 1.73}, "amorphous SiO₂": {"valence": -2.1, "conduction": 4.14}}}, "lowest held charges as the Fermi level rises through the gap of monolayer MoS₂": {"HSE06": ["0", "−2"], "HISS": ["0", "−2"], "TASK": ["0", "−2"], "r²SCAN": ["0", "−2"]}, "charge_transition_levels": [{"charges": "0/−1", "eV": {"HSE06": 1.24, "HISS": 1.53, "TASK": 1.24, "r²SCAN": 0.72}, "against monolayer MoS₂": {"in the gap": ["HSE06", "HISS", "TASK", "r²SCAN"]}, "in_HSE06": {"both_charges_can_be_the_lowest": false, "note": "The two charges differ in their bonds, so the distortion and any relaxation energy include that rebonding, which may have a barrier.", "from the edges of monolayer MoS₂, eV": {"over_valence": 1.24, "under_conduction": 0.88}, "from the edges of amorphous SiO₂, eV": {"over_valence": 3.98, "under_conduction": 3.5}, "eV in a cell of twice the area": 1.13}}, {"charges": "0/−2", "eV": {"HSE06": 1.03, "HISS": 1.16, "TASK": 0.81, "r²SCAN": 0.7}, "against monolayer MoS₂": {"in the gap": ["HSE06", "HISS", "TASK", "r²SCAN"]}, "in_HSE06": {"both_charges_can_be_the_lowest": true, "note": "The two charges differ in their bonds, so the distortion and any relaxation energy include that rebonding, which may have a barrier.", "from the edges of monolayer MoS₂, eV": {"over_valence": 1.03, "under_conduction": 1.09}, "from the edges of amorphous SiO₂, eV": {"over_valence": 3.77, "under_conduction": 3.7}, "eV in a cell of twice the area": 1.01}}, {"charges": "−1/−2", "eV": {"HSE06": 0.82, "HISS": 0.8, "TASK": 0.37, "r²SCAN": 0.68}, "against monolayer MoS₂": {"in the gap": ["HSE06", "HISS", "TASK", "r²SCAN"]}, "in_HSE06": {"both_charges_can_be_the_lowest": false, "from the edges of monolayer MoS₂, eV": {"over_valence": 0.82, "under_conduction": 1.3}, "from the edges of amorphous SiO₂, eV": {"over_valence": 3.56, "under_conduction": 3.91}, "eV in a cell of twice the area": 0.89}}], "U = E(q+1) + E(q−1) − 2E(q), in eV, by q": {"−1": {"HSE06": -0.42, "HISS": -0.73, "TASK": -0.86, "r²SCAN": -0.04}}, "charge_states": [{"charge": "0", "formation_energy_eV": {"HSE06": 1.35, "HISS": 1.52, "r²SCAN": 1.25}, "in_HSE06": {"net_spin_moment_mu_B": 0, "atoms": [{"atom": "O184", "bonds_angstrom": {"O145": 1.459, "Si64": 1.657}, "bond_angles_degrees": [99.5], "iao_charge": -0.47}, {"atom": "Si64", "bonds_angstrom": {"O138": 1.603, "O120": 1.611, "O155": 1.614, "O184": 1.657}, "bond_angles_degrees": [105.5, 107.4, 107.9, 109.4, 111.6, 114.7], "iao_charge": 1.83, "iao_charge_in_the_clean_stack": 1.83}, {"atom": "O145", "bonds_angstrom": {"O184": 1.459, "Si66": 1.654}, "bond_angles_degrees": [102.3], "iao_charge": -0.49, "iao_charge_in_the_clean_stack": -0.91}], "new_bonds_angstrom": {"Si64–O184": 1.66, "O145–O184": 1.46}, "broken_bonds_angstrom": {"Si64–O145": 2.38}, "largest_move_of_a_host_atom_angstrom": {"within 5 Å": 0.89, "beyond": 0.34}, "localised_orbitals": [{"eV": -2.8, "spin": "both", "filling": 1.0, "share_on_the_near_atoms": 0.68, "largest_shares": {"O145": 0.24, "O184": 0.23, "O122": 0.1}}, {"eV": -2.12, "spin": "both", "filling": 1.0, "share_on_the_near_atoms": 0.96, "largest_shares": {"O184": 0.4, "O145": 0.36}}], "included_correction_for_periodic_images_eV": 0.0, "near_atoms_angstrom": {"O184": [0.0, 0.0, 0.0], "O145": [-0.6, 1.22, 0.52], "Si64": [0.29, 0.48, -1.56], "Si66": [-2.15, 0.74, 0.84], "O155": [1.2, -0.67, -2.25], "O138": [-1.1, 0.45, -2.35], "O120": [0.91, 1.96, -1.62], "O113": [2.62, 0.52, 0.57], "O122": [-2.05, -0.42, 1.96], "O167": [-2.89, 0.21, -0.47], "O114": [1.42, -1.56, 2.08], "Si76": [-2.53, -0.2, -1.98], "Si89": [2.74, -0.71, 1.62], "Si72": [1.67, 3.2, -0.92], "O119": [-2.54, -1.83, -2.08], "O102": [-2.97, 2.03, 1.34], "O170": [1.0, 3.71, 0.47]}}, "change of HSE06's formation energy in a cell of twice the area, eV": 0.0, "higher_forms_without_the_electronic_search": {"r²SCAN": [{"eV_higher": 0.4, "net_spin_moment_mu_B": 0, "new_bonds_angstrom": {"Si78–O184": 1.65, "O112–O184": 1.48}, "broken_bonds_angstrom": {"Si78–O112": 2.38}}, {"eV_higher": 0.45, "net_spin_moment_mu_B": 0, "new_bonds_angstrom": {"Si55–O184": 1.66, "O97–O184": 1.47}, "broken_bonds_angstrom": {"Si55–O97": 2.47}}, {"eV_higher": 0.57, "net_spin_moment_mu_B": 0, "new_bonds_angstrom": {"Si59–O184": 1.67, "O151–O184": 1.47}, "broken_bonds_angstrom": {"Si59–O151": 2.26}}, {"eV_higher": 0.68, "net_spin_moment_mu_B": 0, "new_bonds_angstrom": {"Si73–O184": 1.65, "O97–O184": 1.47}, "broken_bonds_angstrom": {"Si73–O97": 2.38}}, {"eV_higher": 0.81, "net_spin_moment_mu_B": 0, "new_bonds_angstrom": {"Si55–O184": 1.64, "O109–O184": 1.48}, "broken_bonds_angstrom": {"Si55–O109": 2.44}}, {"eV_higher": 1.05, "net_spin_moment_mu_B": 0, "new_bonds_angstrom": {"Si61–O112": 1.66, "Si74–O184": 1.62, "Si78–O184": 1.62, "O112–O144": 1.47}, "broken_bonds_angstrom": {"Si61–O144": 2.52, "Si74–O112": 3.82, "Si78–O112": 2.29}}, {"eV_higher": 1.69, "net_spin_moment_mu_B": 0, "new_bonds_angstrom": {"Si55–O184": 1.7, "Si73–O184": 1.7, "Si74–O97": 1.85, "O97–O184": 1.53}, "broken_bonds_angstrom": {"Si55–O97": 2.39, "Si73–O97": 2.85}}]}}, {"charge": "−1", "formation_energy_eV": {"HSE06": 2.59, "HISS": 3.04, "r²SCAN": 1.97}, "in_HSE06": {"net_spin_moment_mu_B": 1, "atoms": [{"atom": "O184", "bonds_angstrom": {"Si64": 1.732, "Si89": 1.801}, "bond_angles_degrees": [118.8], "iao_charge": -0.58}, {"atom": "O145", "bonds_angstrom": {"Si66": 1.628, "Si64": 1.826}, "bond_angles_degrees": [129.8], "iao_charge": -0.76, "iao_charge_in_the_clean_stack": -0.91}], "new_bonds_angstrom": {"Si64–O184": 1.73, "Si89–O184": 1.8}, "largest_move_of_a_host_atom_angstrom": {"within 5 Å": 1.25, "beyond": 1.86}, "hirshfeld_spins": {"O184": 0.58, "O145": 0.33}, "hyperfine_couplings_MHz": [{"atom": "O184", "isotope": "O-17", "isotropic": -59.2, "principal_values": [-265.6, 43.4, 44.4]}, {"atom": "O145", "isotope": "O-17", "isotropic": -62.7, "principal_values": [-183.1, -2.6, -2.2]}, {"atom": "Si64", "isotope": "Si-29", "isotropic": 31.2, "principal_values": [30.3, 31.1, 32.1]}, {"atom": "Si89", "isotope": "Si-29", "isotropic": 16.9, "principal_values": [15.6, 17.2, 17.8]}], "localised_orbitals": [{"eV": 1.71, "spin": "down", "filling": 0.0, "share_on_the_near_atoms": 0.97, "largest_shares": {"O184": 0.55, "O145": 0.31}}], "included_correction_for_periodic_images_eV": 0.25, "near_atoms_angstrom": {"O184": [0.61, -0.82, 0.04], "O145": [-0.47, 0.96, 0.3], "Si64": [0.42, 0.39, -1.19], "Si66": [-1.99, 0.64, 0.79], "O138": [-0.92, 0.04, -2.07], "Si89": [2.04, -0.74, 1.13], "O113": [2.47, 0.57, 0.08], "O120": [0.82, 1.97, -1.57], "O155": [1.44, -0.46, -2.23], "O122": [-1.95, -0.44, 2.0], "O167": [-2.89, 0.07, -0.41], "O114": [1.32, -2.04, 1.96], "Si76": [-2.45, -0.32, -1.9], "O102": [-2.81, 1.96, 1.26], "Si72": [1.61, 3.21, -0.94], "O170": [1.02, 3.72, 0.51], "O119": [-2.72, -1.91, -2.11]}}, "change of HSE06's formation energy in a cell of twice the area, eV": -0.12, "higher_forms_without_the_electronic_search": {"r²SCAN": [{"eV_higher": 0.32, "net_spin_moment_mu_B": 1, "new_bonds_angstrom": {"Si89–O184": 1.66}}, {"eV_higher": 0.88, "net_spin_moment_mu_B": 1, "new_bonds_angstrom": {"Si55–O184": 1.81, "Si73–O184": 1.77}}, {"eV_higher": 0.99, "net_spin_moment_mu_B": 1, "new_bonds_angstrom": {"Si61–O112": 1.8, "Si74–O184": 1.6, "Si78–O184": 1.65}, "broken_bonds_angstrom": {"Si74–O112": 3.02}}]}}, {"charge": "−2", "formation_energy_eV": {"HSE06": 3.41, "HISS": 3.84, "r²SCAN": 2.65}, "in_HSE06": {"net_spin_moment_mu_B": 0, "atoms": [{"atom": "O184", "bonds_angstrom": {"Si89": 1.635, "Si64": 1.649}, "bond_angles_degrees": [131.8], "iao_charge": -0.92}], "new_bonds_angstrom": {"Si64–O184": 1.65, "Si89–O184": 1.64}, "largest_move_of_a_host_atom_angstrom": {"within 5 Å": 1.27, "beyond": 1.83}, "localised_orbitals": [{"eV": 0.19, "spin": "both", "filling": 1.0, "share_on_the_near_atoms": 0.93, "largest_shares": {"O184": 0.29, "O113": 0.28, "O145": 0.09, "O114": 0.08}}, {"eV": 0.45, "spin": "both", "filling": 1.0, "share_on_the_near_atoms": 0.95, "largest_shares": {"O184": 0.47, "O145": 0.21, "O155": 0.07}}], "included_correction_for_periodic_images_eV": 1.01, "near_atoms_angstrom": {"O184": [0.73, -0.67, 0.12], "Si64": [0.31, 0.39, -1.08], "O145": [-0.76, 1.26, 0.05], "O138": [-0.97, -0.08, -2.05], "Si66": [-2.14, 0.82, 0.66], "Si89": [2.02, -0.72, 1.12], "O120": [0.94, 1.9, -1.54], "O155": [1.37, -0.45, -2.23], "O122": [-2.0, -0.27, 1.88], "O113": [2.73, 0.6, 0.24], "O167": [-3.08, 0.14, -0.48], "O114": [1.29, -2.07, 1.99], "Si76": [-2.53, -0.31, -1.92], "Si72": [1.67, 3.16, -0.92], "O170": [1.11, 3.66, 0.53], "O102": [-3.06, 2.05, 1.23], "O119": [-2.86, -1.89, -2.17]}}, "change of HSE06's formation energy in a cell of twice the area, eV": -0.05, "higher_forms_without_the_electronic_search": {"r²SCAN": [{"eV_higher": 1.54, "net_spin_moment_mu_B": 0, "new_bonds_angstrom": {"Si55–O184": 1.71, "Si73–O184": 1.69, "Si74–O97": 1.81}}]}}], "to_add_to_HSE06's_formation_energies_eV": {"with O from amorphous SiO₂ that is in equilibrium with the element Si": 4.3}, "agreement_of_the_functionals": {"formation_energies_of_one_sign": "3 of 3"}, "run_times": ["r²SCAN relaxation in our DFT code (183 atoms): 63 s on 16 vCPUs (AMD EPYC).", "search of the defect's forms with the learned potential PET-MAD, 2 runs (184 atoms): 330 to 427 s each on 16 vCPUs (AMD EPYC).", "r²SCAN single point with a search for lower states in our DFT code (183 atoms): 199 s on 16 vCPUs (AMD EPYC).", "r²SCAN rough single points on the proposed forms in our DFT code, 8 runs (184 atoms): 80 to 101 s each on 16 vCPUs (AMD EPYC 9755).", "r²SCAN relaxation in our DFT code, 22 runs (183 to 184 atoms): 12 to 36 s each on one H100.", "relaxations with a learned potential, and not DFT, 6 runs (184 atoms): 10 to 19 s each on one shared H100.", "r²SCAN single point with a search for lower states in our DFT code, 3 runs (184 atoms): 14 to 18 s each on one H100.", "HSE06 relaxation in our DFT code (183 atoms): 453 s on 16 vCPUs (AMD EPYC).", "HSE06 single point with a search for lower states in our DFT code (183 atoms): 909 s on 16 vCPUs (AMD EPYC).", "HSE06 relaxation in our DFT code, 6 runs (184 to 367 atoms): 19 to 77 s each on one H100.", "HSE06 single point with a search for lower states in our DFT code, 5 runs (184 atoms): 34 to 132 s each on one H100.", "HISS single point with a search for lower states in our DFT code, 3 runs (184 atoms): 51 to 58 s each on one H100.", "HISS single point with a search for lower states in our DFT code (183 atoms): 1,029 s on 16 vCPUs (AMD EPYC).", "TASK single point with a search for lower states in our DFT code, 3 runs (184 atoms): 13 to 18 s each on one H100.", "TASK single point with a search for lower states in our DFT code (183 atoms): 193 s on 16 vCPUs (AMD EPYC).", "HSE06 relaxation in our DFT code (366 atoms): 61 s on one H200."]}